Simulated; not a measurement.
{"formula": "Ta6VMn5", "space_group": "Cmmm", "property": "electric field gradients and quadrupole couplings", "method": {"name": "r²SCAN", "program": "dft", "known_error": "In our tests on 74 crystals, none a known magnet or with a U, 83 quadrupole couplings lay typically 10% from the measured ones, but small ones can be far off, and in four salts with nearly degenerate d orbitals Fe's Mössbauer splittings were mostly 1.6 to 3 times too large."}, "notes": ["The gradients are for atoms at rest. Vzz is the tensor's principal value of largest size. A coupling is the size of eQVzz/h, for the isotope's tabulated quadrupole moment Q (Stone, IAEA, INDC(NDS)-0833, 2021). A site's number counts its element's sites in the structure's order.", "Spin–orbit coupling is left out, which can move the gradients at and beside Ta. In our tests it moved some heavy elements' by next to nothing, and Bi's in Bi₂Se₃ by over half.", "The gradients are those of the magnetic state, whose order, uneven filling of the orbitals or slight distortion can give a site a gradient or an asymmetry that the structure's symmetry forbids. Where it makes a site's atoms differ, the largest is given. An NQR line leaves out the hyperfine field of that order, which would split it.", "The remaining notes are on the crystal's structure and ground state.", "r²SCAN can give a metal moments that are too large, or that the real one lacks, and can choose the wrong order."], "caution": "Some of these results are doubtful; see the notes after them.", "structure": {"cell": {"a": 4.329, "b": 12.991, "c": 6.139}, "sites": [["Ta", "4k", 0, 0, 0.2534], ["Ta", "8n", 0, 0.3316, 0.252], ["V", "2b", 0.5, 0, 0], ["Mn", "2c", 0.5, 0, 0.5], ["Mn", "4i", 0, 0.1663, 0], ["Mn", "4j", 0, 0.1675, 0.5]], "relaxed_in": "r²SCAN", "starting_structure": "a calculated one from the Alexandria database"}, "values": {"sites": {"Ta1": {"Vzz_1e21_V_per_m2": 2.83, "asymmetry": 0.93, "isotope": "181Ta", "quadrupole_coupling_size_MHz": 217, "highest_NQR_line_MHz": 42.2}, "Ta2": {"Vzz_1e21_V_per_m2": 2.89, "asymmetry": 0.13, "isotope": "181Ta", "quadrupole_coupling_size_MHz": 221, "highest_NQR_line_MHz": 47.4}, "V": {"Vzz_1e21_V_per_m2": -0.35, "asymmetry": 0.96, "Vzz_axis": "along b", "isotope": "51V", "quadrupole_coupling_size_MHz": 0.44, "highest_NQR_line_MHz": 0.085}, "Mn1": {"Vzz_1e21_V_per_m2": -2.39, "asymmetry": 0.01, "isotope": "55Mn", "quadrupole_coupling_size_MHz": 19.1, "highest_NQR_line_MHz": 5.72}, "Mn2": {"Vzz_1e21_V_per_m2": 1.27, "asymmetry": 0.19, "isotope": "55Mn", "quadrupole_coupling_size_MHz": 10.1, "highest_NQR_line_MHz": 3.01}, "Mn3": {"Vzz_1e21_V_per_m2": null}}}, "ground_state": {"method": "r²SCAN", "program": "dft", "energy_above_hull_meV_per_atom": 42, "magnetic_order": "ferromagnetic"}, "notes_on_the_results": {"notes": ["In 10²¹ V/m², Vzz comes out as +0.17 (asymmetry 0.28) at Mn3. That isn't given as a value, since it changes much with the k-points.", "At V, a coarser mesh of k-points changes the gradient by 6%.", "By Löwdin's projections, V's d orbitals hold 4.03 electrons, and dxy + dx²−y² − (dxz + dyz)/2 − dz² is +0.01, with z along the axis of Vzz. These counts move charge from anions to cations, so they compare only between sites with like neighbours, and to about 0.03 electron. A positive imbalance makes Vzz more positive, but uneven p orbitals, which aren't counted, often outweigh it.", "At Ta1, Ta2, Mn1 and Mn2, a coarser mesh of k-points may change the gradient by up to a quarter, or by 0.04 × 10²¹ V/m² where it is small.", "Where the asymmetry is near 1, Vzz's sign and axis say little."]}, "run_times": {"this_property": ["r²SCAN single point with electric field gradients, 2 runs (12 atoms, spin-polarised): 39 s (540 k-points) and 70 s (1,050 k-points) on 16 vCPUs (AMD EPYC).", "r²SCAN single point (12 atoms, 540 k-points, spin-polarised): 52 s on 16 vCPUs (AMD EPYC).", "Together these used 43 vCPU-minutes."]}}